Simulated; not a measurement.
{"formula": "Mg2Ag8Ga", "space_group": "C2/m", "property": "Bader charges", "method": {"name": "r²SCAN, with Bader's analysis of the density", "program": "our DFT code", "known_error": "In our tests on over 100 crystals, our DFT code's and VASP's mean charges of an element differed by 0.01 e in the median, and by about 0.3 e at most, in perchlorates, where our DFT code's match a calculation with all the electrons."}, "notes": ["Sites are numbered by element in the order of the structure's list, and are given only where an element's atoms differ by 0.05 e or more.", "A Bader charge is not an oxidation state: in a salt it's usually smaller, and in an alloy it also counts how the atoms share the space.", "Our own script averages the atoms' charges, and gives any maximum of the density on a bond between two like atoms of a non-metal or metalloid to those atoms.", "Electrons between the atoms, as in an electride, count as an atom's unless the density has a maximum there."], "values": {"mean_charges_e": {"Mg": 1.55, "Ag": -0.42, "Ga": 0.26}, "charges_of_unlike_sites_e": {"Ag1": -0.52, "Ag2": -0.44, "Ag3": -0.53, "Ag4": -0.19}, "mean_basin_volumes_Å3": {"Mg": 6.3, "Ag": 20.3, "Ga": 15.7}}, "structure": {"cell": {"a": 14.63, "b": 4.171, "c": 6.518, "beta": 106.61}, "sites": [["Mg", "4i", 0.2785, 0, 0.3525], ["Ag", "4i", 0.0923, 0, 0.445], ["Ag", "4i", 0.1777, 0, 0.9072], ["Ag", "4i", 0.3607, 0, 0.8183], ["Ag", "4i", 0.4582, 0, 0.273], ["Ga", "2a", 0, 0, 0]], "relaxed_in": "r²SCAN", "starting_structure": "a calculated one from the Alexandria database"}, "ground_state": {"method": "r²SCAN", "program": "our DFT code", "energy_above_hull_meV_per_atom": 20, "magnetic_order": "none"}, "run_times": {"this_property": ["Our DFT code, r²SCAN single point with Bader charges (11 atoms, 450 k-points): 15 s on 16 vCPUs (AMD EPYC)."]}}